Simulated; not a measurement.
{"material": "amorphous SiO₂/largely crystalline HfO₂ with an oxide layer of 75% Ti and 25% Dy", "family": "dipole layers between amorphous silica and largely crystalline hafnia", "design": {"dopant": "Dy", "codopant": "Ti", "share": 75}, "added_cations_1e14_per_cm2": {"Dy": 1.81, "Ti": 5.44}, "method": "Learned potentials made this structure. NEP89 quenched the two films, and PET-MAD relaxed them, and then, with every mass set to 25 u, melted the middle of the stack at 5000 K, held it at 3200 K for 4.5 ps, cooled it to 1400 K in 9 ps and then to 100 K, and relaxed it. r²SCAN in our DFT code at 500 eV (PAW, Γ point, dipole correction) then relaxed it for up to 12 steps, towards 0.12 eV/Å. Atoms tagged 0 stayed where the potentials put them, and those tagged 2 moved as one body. The undoped stacks' and crystalline oxides' values were calculated beforehand in our DFT code, with the same PAW files. A threshold shift is the vacuum step of a blank, which is the same stack with a layer of HfO₂, less this stack's. The learned potential is poor for open 4f shells, so it melted Y in place of Dy, and only the DFT relaxation tells the two apart. There Dy is trivalent, with its 4f electrons held in the core, so their levels are left out of the gap.", "check_against_measurements": "This method missed its check: for six elements, differences between mean shifts were 0.32 V off, where 0.25 was allowed and predicting no change gives 0.44. That supports a large change's direction, and not its size. The other quantities are unchecked. Measured with Dy alone, in other stacks: about −0.25 V from a 1 nm cap, of which an unknown share reached the interface (Van Elshocht et al., Journal of Vacuum Science and Technology B 27, 209, 2009). Measured with Ti alone, in other stacks: about +0.25 V for 1 nm of its oxide (Maeng et al., Applied Physics Letters 96, 082905, 2010).", "limits": "There is no silicon channel, gate metal or fixed charge, and the layer was put at the interface by hand. The potentials have no explicit long-range electrostatics. PET-MAD's energies favour large dipoles more than r²SCAN's do, so it probably exaggerates differences between layers. The slab's free faces can set its gap. The melt's height is fixed by an assumed volume for each oxide, which the added thickness mostly repeats.", "note": "This is one small glass. Its step scatters from glass to glass by 0.6 to 1.2 V, depending on the layer, so only the mean of many is a prediction. A state's shares are as our DFT code divides it among the atoms, and another division would give other shares.", "caution": "Some of these results are doubtful; see the notes after them.", "zero_of_the_shifts": "The blank only adds HfO₂ to HfO₂, which should shift nothing, yet its vacuum step lies 0.26 ± 0.05 V from that of the stack with no layer, for an unknown cause. So the zero of these shifts is unsure by about that much, and those from the blank were mostly more negative than the measured ones. This layer's mean shift is negative from the blank and positive from the stack with no layer, so the calculation doesn't show which way it moves a threshold.", "threshold_shift_of_all_cells_V": {"mean": -0.011, "standard_error": 0.064, "cells": 127, "mean_from_the_stack_with_no_layer": 0.257}, "r2SCAN": {"vacuum_step_hafnia_less_silica_eV": -0.742, "slab_gap_eV": 2.912, "highest_filled_state_shares": {"O": 0.95, "Si": 0.0, "Hf": 0.05, "Ti": 0.0, "Dy": 0.0}, "lowest_empty_state_shares": {"O": 0.2, "Si": 0.0, "Hf": 0.06, "Ti": 0.74, "Dy": 0.0}, "threshold_shift_V": -0.902, "largest_force_left_eV_per_angstrom": 0.103, "dopants": {"Dy": {"effective_coordination_number": 5.38, "oxygen_bond_angstrom": 2.292, "share_of_its_oxygens_on_Si": 0.42, "share_of_its_oxygens_on_Hf": 0.5}, "Ti": {"effective_coordination_number": 4.37, "oxygen_bond_angstrom": 1.877, "share_of_its_oxygens_on_Si": 0.24, "share_of_its_oxygens_on_Hf": 0.68}}, "Si_O_Si_bridges": 44, "oxygens_on_one_Si": 8, "O_O_bonds": 0}, "structure_from_the_learned_potentials": {"cell_angstrom": [10.5, 10.5, 29.0], "elements": "O O O O O O Si Si Si O O O Si O Si Si Si Si O O O O O Si O O O Si O O Si O O O Si O O O Si O O Si O O O O O Si Si O Si O O O O O Si O O Si O Si O Si Si Si O O Si O O O O Hf Hf O Hf Hf O O Hf O O O Hf O O O O O O O Hf O Hf O O O O O Hf Hf O O O Hf Hf Hf O Hf O Hf O O O Hf O Hf O O O O O Hf O O O O O Hf O O Hf O Hf O O O Hf O O Hf Hf O O O O O O O Ti O O Dy O O O O O O O Ti Ti Ti Ti Ti Dy", "tags": "11001100000011010001100001110101101101101100000100001011100001010101011112222112122221212122212121222122211211112112121221211112221211111111221211111111111111111111111", "positions_angstrom": [[8.562, 4.293, 11.817], [2.796, 4.684, 10.049], [2.245, 6.961, 5.964], [9.739, 0.756, 5.178], [1.746, 0.154, 11.634], [6.777, 10.19, 10.33], [4.377, 3.445, 6.746], [8.325, 4.834, 6.526], [2.793, 5.748, 6.893], [3.972, 4.904, 6.114], [1.731, 2.239, 8.816], [9.006, 8.667, 5.506], [3.196, 0.852, 11.349], [0.223, 8.648, 12.516], [6.05, 4.673, 8.754], [7.796, 0.406, 11.399], [5.438, 9.182, 6.582], [8.047, 7.608, 6.303], [8.058, 1.578, 6.949], [4.125, 0.965, 12.679], [3.538, 6.956, 11.043], [2.16, 9.079, 7.715], [0.265, 2.458, 6.754], [9.608, 6.411, 8.537], [4.755, 3.789, 8.306], [7.083, 3.97, 9.735], [9.842, 4.487, 14.815], [0.342, 9.806, 11.377], [3.973, 8.956, 5.907], [0.376, 3.656, 10.456], [6.451, 1.424, 6.826], [7.784, 1.97, 11.084], [3.923, 3.214, 17.596], [10.213, 9.863, 7.385], [9.943, 4.8, 11.165], [2.794, 2.472, 11.214], [1.187, 9.284, 5.307], [5.346, 5.856, 9.609], [3.875, 7.374, 12.607], [9.506, 5.06, 7.639], [9.596, 5.983, 10.097], [0.635, 5.105, 13.982], [5.422, 9.258, 8.225], [1.712, 4.614, 7.364], [3.032, 2.526, 6.632], [6.487, 8.022, 6.176], [5.645, 2.652, 6.114], [3.724, 6.019, 9.723], [9.346, 2.083, 6.088], [3.34, 6.514, 8.205], [2.411, 8.58, 6.179], [6.914, 4.845, 7.373], [7.217, 0.192, 12.894], [8.411, 7.38, 7.912], [0.579, 9.323, 9.869], [9.377, 10.496, 11.329], [1.91, 3.297, 10.098], [0.404, 7.352, 8.308], [8.251, 6.157, 5.589], [1.647, 2.975, 7.387], [6.047, 0.08, 6.023], [1.039, 8.101, 13.824], [5.942, 1.275, 8.359], [7.256, 3.473, 11.266], [10.173, 9.781, 5.764], [5.548, 10.493, 9.301], [8.738, 3.546, 5.604], [4.13, 0.299, 10.12], [0.667, 8.96, 8.329], [5.935, 3.619, 12.146], [3.257, 10.12, 14.84], [2.543, 7.978, 13.294], [7.99, 9.999, 15.702], [2.085, 4.373, 22.29], [9.082, 4.367, 22.296], [0.334, 0.232, 21.998], [0.339, 6.956, 23.391], [7.126, 5.16, 18.854], [4.686, 8.754, 17.852], [7.337, 5.482, 22.011], [7.496, 9.02, 19.65], [7.337, 0.233, 22.005], [5.588, 5.813, 23.822], [0.318, 2.953, 21.807], [3.835, 1.704, 23.391], [8.52, 5.042, 17.363], [2.084, 0.564, 23.808], [3.275, 5.549, 16.142], [5.582, 3.001, 23.776], [2.011, 9.59, 20.086], [2.094, 8.256, 23.754], [3.853, 8.206, 21.803], [0.33, 1.705, 23.39], [1.088, 4.051, 17.272], [3.844, 6.958, 23.391], [5.812, 0.527, 15.106], [9.089, 8.254, 23.768], [2.762, 7.01, 19.385], [2.09, 5.817, 23.814], [2.077, 3.003, 23.757], [5.589, 9.618, 22.287], [9.525, 8.939, 16.543], [9.085, 0.558, 23.816], [3.838, 0.233, 21.996], [5.594, 8.255, 23.766], [7.071, 2.236, 19.795], [5.677, 2.344, 16.443], [5.588, 4.368, 22.299], [0.723, 6.649, 14.442], [3.756, 3.147, 19.635], [10.44, 6.075, 19.273], [4.693, 7.327, 19.166], [5.58, 0.558, 23.814], [7.568, 2.395, 15.657], [5.584, 4.283, 20.113], [7.333, 1.704, 23.398], [5.297, 0.595, 17.456], [9.084, 9.618, 22.289], [8.962, 7.245, 15.666], [9.092, 5.811, 23.82], [3.843, 2.954, 21.81], [9.328, 9.347, 20.225], [3.841, 5.48, 22.006], [0.252, 4.119, 19.177], [2.581, 1.493, 19.416], [5.445, 6.04, 17.688], [0.243, 8.738, 18.167], [9.076, 3.002, 23.774], [7.331, 2.951, 21.813], [2.087, 9.622, 22.283], [5.513, 8.338, 15.42], [0.335, 5.479, 22.005], [4.046, 0.026, 19.018], [10.339, 2.13, 18.693], [0.922, 7.694, 19.74], [6.749, 6.98, 19.62], [8.628, 4.073, 19.938], [5.434, 9.338, 20.136], [0.839, 0.355, 18.818], [6.708, 5.42, 15.21], [0.333, 8.204, 21.805], [7.341, 6.958, 23.398], [5.045, 6.355, 15.655], [7.343, 8.203, 21.808], [5.142, 1.6, 19.867], [6.693, 3.181, 18.06], [7.598, 0.523, 19.2], [7.611, 8.726, 17.661], [0.696, 9.109, 15.084], [0.37, 5.28, 12.388], [8.467, 5.548, 15.656], [4.369, 6.084, 13.506], [1.76, 1.962, 15.715], [4.048, 3.759, 13.092], [9.583, 1.318, 14.389], [2.053, 4.17, 20.112], [4.435, 3.23, 15.115], [4.876, 8.652, 12.712], [2.445, 10.388, 17.541], [1.96, 4.214, 14.24], [10.494, 0.328, 16.837], [7.906, 0.916, 14.509], [1.805, 0.179, 15.855], [2.686, 3.872, 16.236], [6.184, 9.56, 16.573], [4.728, 10.126, 13.845], [10.053, 2.492, 16.23]]}, "structure_after_r2SCAN": {"cell_angstrom": [10.5, 10.5, 29.0], "elements": "O O O O O O Si Si Si O O O Si O Si Si Si Si O O O O O Si O O O Si O O Si O O O Si O O O Si O O Si O O O O O Si Si O Si O O O O O Si O O Si O Si O Si Si Si O O Si O O O O Hf Hf O Hf Hf O O Hf O O O Hf O O O O O O O Hf O Hf O O O O O Hf Hf O O O Hf Hf Hf O Hf O Hf O O O Hf O Hf O O O O O Hf O O O O O Hf O O Hf O Hf O O O Hf O O Hf Hf O O O O O O O Ti O O Dy O O O O O O O Ti Ti Ti Ti Ti Dy", "tags": "11001100000011010001100001110101101101101100000100001011100001010101011112222112122221212122212121222122211211112112121221211112221211111111221211111111111111111111111", "positions_angstrom": [[8.61, 4.262, 11.801], [2.826, 4.682, 10.055], [2.245, 6.961, 5.964], [9.739, 0.756, 5.178], [1.761, 0.163, 11.636], [6.791, 10.175, 10.283], [4.377, 3.445, 6.746], [8.325, 4.834, 6.526], [2.793, 5.748, 6.893], [3.972, 4.904, 6.114], [1.731, 2.239, 8.816], [9.006, 8.667, 5.506], [3.207, 0.86, 11.323], [0.263, 8.606, 12.445], [6.05, 4.673, 8.754], [7.816, 0.391, 11.338], [5.438, 9.182, 6.582], [8.047, 7.608, 6.303], [8.058, 1.578, 6.949], [4.192, 0.999, 12.6], [3.54, 7.002, 10.972], [2.16, 9.079, 7.715], [0.265, 2.458, 6.754], [9.608, 6.411, 8.537], [4.755, 3.789, 8.306], [7.112, 3.977, 9.706], [9.954, 4.488, 14.694], [0.365, 9.807, 11.358], [3.973, 8.956, 5.907], [0.388, 3.677, 10.418], [6.451, 1.424, 6.826], [7.836, 1.953, 11.01], [4.041, 3.187, 17.427], [10.213, 9.863, 7.385], [9.964, 4.816, 11.142], [2.797, 2.475, 11.189], [1.187, 9.284, 5.307], [5.354, 5.855, 9.6], [3.958, 7.411, 12.508], [9.506, 5.06, 7.639], [9.576, 5.993, 10.089], [0.739, 5.128, 13.89], [5.422, 9.258, 8.225], [1.712, 4.614, 7.364], [3.032, 2.526, 6.632], [6.487, 8.022, 6.176], [5.645, 2.652, 6.114], [3.734, 6.025, 9.706], [9.346, 2.083, 6.088], [3.34, 6.514, 8.205], [2.411, 8.58, 6.179], [6.914, 4.845, 7.373], [7.215, 0.184, 12.821], [8.411, 7.38, 7.912], [0.616, 9.351, 9.85], [9.392, 10.469, 11.297], [1.92, 3.308, 10.084], [0.404, 7.352, 8.308], [8.251, 6.157, 5.589], [1.647, 2.975, 7.387], [6.047, 0.08, 6.023], [1.136, 8.098, 13.728], [5.942, 1.275, 8.359], [7.311, 3.454, 11.223], [10.173, 9.781, 5.764], [5.545, 10.492, 9.289], [8.738, 3.546, 5.604], [4.119, 0.3, 10.081], [0.667, 8.96, 8.329], [5.995, 3.597, 12.092], [3.387, 10.118, 14.688], [2.633, 8.024, 13.186], [8.096, 10.072, 15.6], [2.247, 4.261, 22.097], [9.244, 4.255, 22.103], [0.495, 0.119, 21.805], [0.5, 6.844, 23.198], [7.267, 5.11, 18.677], [4.782, 8.716, 17.683], [7.498, 5.37, 21.818], [7.642, 8.942, 19.466], [7.498, 0.121, 21.812], [5.749, 5.701, 23.629], [0.479, 2.841, 21.614], [3.996, 1.591, 23.198], [8.631, 5.034, 17.166], [2.245, 0.451, 23.615], [3.409, 5.547, 15.988], [5.744, 2.889, 23.582], [2.15, 9.548, 19.888], [2.255, 8.144, 23.561], [4.014, 8.093, 21.609], [0.491, 1.593, 23.197], [1.211, 4.06, 17.093], [4.005, 6.846, 23.197], [5.907, 0.562, 14.994], [9.25, 8.142, 23.575], [2.868, 6.999, 19.174], [2.251, 5.704, 23.621], [2.238, 2.891, 23.564], [5.75, 9.506, 22.093], [9.631, 8.965, 16.365], [9.246, 0.446, 23.623], [3.999, 0.121, 21.803], [5.755, 8.143, 23.573], [7.24, 2.171, 19.596], [5.776, 2.337, 16.278], [5.75, 4.255, 22.106], [0.875, 6.655, 14.391], [3.928, 3.091, 19.465], [10.555, 6.051, 19.065], [4.804, 7.28, 18.985], [5.741, 0.446, 23.62], [7.668, 2.446, 15.482], [5.738, 4.215, 19.932], [7.494, 1.592, 23.205], [5.435, 0.576, 17.331], [9.246, 9.505, 22.096], [9.04, 7.283, 15.471], [9.253, 5.699, 23.627], [4.004, 2.842, 21.616], [9.492, 9.195, 20.026], [4.002, 5.368, 21.813], [0.421, 4.109, 19.009], [2.741, 1.45, 19.247], [5.567, 6.007, 17.508], [0.381, 8.74, 17.942], [9.237, 2.889, 23.58], [7.492, 2.839, 21.62], [2.248, 9.51, 22.089], [5.641, 8.361, 15.253], [0.496, 5.367, 21.812], [4.187, -0.029, 18.882], [10.508, 2.133, 18.49], [1.016, 7.685, 19.521], [6.879, 6.926, 19.419], [8.787, 4.013, 19.746], [5.592, 9.279, 19.95], [1.01, 0.352, 18.617], [6.801, 5.427, 15.02], [0.494, 8.092, 21.612], [7.502, 6.846, 23.204], [5.169, 6.382, 15.504], [7.504, 8.091, 21.614], [5.31, 1.539, 19.694], [6.824, 3.139, 17.879], [7.788, 0.46, 19.02], [7.723, 8.69, 17.481], [0.804, 9.135, 14.948], [0.416, 5.351, 12.314], [8.557, 5.578, 15.474], [4.455, 6.112, 13.378], [1.862, 1.978, 15.539], [4.087, 3.787, 12.972], [9.687, 1.334, 14.223], [2.224, 4.117, 19.922], [4.529, 3.223, 14.956], [4.975, 8.673, 12.567], [2.596, 10.401, 17.345], [2.061, 4.231, 14.093], [10.62, 0.356, 16.668], [8.006, 0.969, 14.38], [1.926, 0.196, 15.683], [2.816, 3.878, 16.093], [6.301, 9.574, 16.431], [4.871, 10.148, 13.714], [10.176, 2.511, 16.089]]}, "notes_on_the_results": {"known_limit": "Where our DFT code holds a lanthanide's 4f shell in the core, it uses pslibrary's PAW files with an added f projector. That projector was set by agreement with VASP, so a repeat in VASP isn't wholly independent. "}, "run_times": ["melt and quench of 2 cells with the learned potential PET-MAD, 64 runs (167 atoms): 2,048 to 5,146 s each on 4 vCPUs (AMD EPYC, Intel Xeon).", "r²SCAN relaxation in our DFT code, 127 runs (167 atoms): 100 to 1,174 s each on 16 vCPUs (AMD EPYC, Intel Xeon).", "HSE06 single point in our DFT code, 4 runs (167 atoms): 507 to 1,115 s each on 16 vCPUs (AMD EPYC, Intel Xeon)."]}